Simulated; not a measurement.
{"fragment": "CF2O", "formula": "COF2", "face": "Rh(100)", "about": "Part of a network of reactions for the thermal atomic layer deposition of Rh on itself. The slab was cut from the crystal at rev-vdW-DF2's lattice (a = 3.811 Å), and is 7.6 Å thick, with its lowest 60% of atoms held. In rev-vdW-DF2 its surface energy is 14% above that of the lowest face that was tried, (111). In rev-vdW-DF2's tests of this slab with Cl, CO and an adatom, a finer k-mesh than the energies' moved an energy of adsorption by up to 0.01 eV (0.6%), a wider cell (where the site was the same) by 0.007 eV (0.4%), and more held layers by 0.02 eV (1.1%), where the percentages are of those energies' mean size.", "method": "Plane-wave PAW DFT. rev-vdW-DF2 made the structures and vibrations, from starts that learned potentials proposed, and r²SCAN+rVV10, optB88-vdW and RPBE are single points on those structures. optB88-vdW is close kin to rev-vdW-DF2, so their agreement shows little, and RPBE has no dispersion, so it binds large fragments too weakly. A star marks what is adsorbed. Each fragment is alone in its cell on a clean face, where a film that grows is crowded and rough. Energies are electronic, with no zero-point energy unless they say so. The slab is Rh80, with its lowest 48 atoms held, in a cell of 1.16 nm² by 22.5 Å, with a dipole correction. Its k-mesh is 2×2 shifted for structures and 3×3 for energies, which are extrapolated from a Gaussian smearing of 0.2 eV. Each energy had a search for lower electronic states. rev-vdW-DF2's also tested for a magnet, and the other methods have spin only where it found one. Free molecules and solids were relaxed in rev-vdW-DF2 too, in cells and meshes of their own, and each method has one cutoff for them and the slab. Atoms count as bonded within 1.22 times the sum of their covalent radii plus 0.1 Å, and hollows of different stacking aren't told apart. Wavenumbers are with the slab held still, so by the reduced mass the stretch of a bond to one of its atoms is too low, by up to about half where that atom is much the lighter.", "search": "The learned potential PET-MAD relaxed 112 starts, which were made by docking it at random sites. It then tried 64 changes to the lowest. Another learned potential relaxed 144 more starts. DFT relaxed 3 of the proposed structures.", "known_errors": ["Against 9 binding energies of H, O and small molecules on Ru, Rh and Ir, derived from measurements, the mean absolute error was 0.33 eV (29% of the mean size) in rev-vdW-DF2, 0.49 (43%) in r²SCAN+rVV10, 0.33 (29%) in optB88-vdW and 0.29 (25%) in RPBE. In rev-vdW-DF2, all of them were too strong. RPBE's error is mostly that of NH₃ and two alkanes, which it binds too weakly or not at all. In rev-vdW-DF2, 7 differences between them of over 0.2 eV (0.61 on average) were 25% off, and 100% had the right sign. So rev-vdW-DF2 missed our pass mark (0.2 eV and 25%, with differences under 50% off and 85% right in sign). Trends between faces are barely tested. No measured case had a halogen, a precursor or a large ligand, or was on Mo or a compound.", "A random 75 early fragments were searched again, about three times as hard and from another seed. In rev-vdW-DF2 that found a state over 0.1 eV lower (3% of a mean formation energy) in 6 of them, by at most 0.8 eV. The larger ones among them had had about 50 to 65 starts on PET-MAD, where later ones have 112."], "first_starts_that_became_something_else_on_PET-MAD": {"CFO* + F*": 12, "CO* + 2 F*": 1}, "adsorption_energy_eV": {"reaction": "CF2O(g) → CF2O*", "rev-vdW-DF2": -0.75, "r²SCAN+rVV10": -1.1, "optB88-vdW": -0.8, "RPBE": 0.16, "range": "1.26 eV, 179% of their mean size (0.35 eV without RPBE)", "signs": "differ, but only by RPBE's"}, "formation_energy_eV": {"reaction": "H2O(g) + CH4(g) + 2 HF(g) → CF2O* + 4 H2(g)", "rev-vdW-DF2": 2.01, "r²SCAN+rVV10": 1.9, "optB88-vdW": 1.88, "RPBE": 3.16, "range": "1.28 eV, 57% of their mean size (0.13 eV without RPBE)", "signs": "agree"}, "desorption": {"about": "Whole, by detailed balance with an ideal gas, assuming that every collision sticks with no barrier, on 15 sites a nm². It may react sooner. The adsorbate's atoms vibrate harmonically on a rigid slab, with imaginary modes and those under 50 cm⁻¹ raised to that, which understates the entropy of what is loosely bound.", "°C": [200, 300, 400], "rev-vdW-DF2_zero_point_change_on_adsorbing_eV": -0.02, "free_energy_of_adsorption_at_10_Pa_eV": {"rev-vdW-DF2": [0.52, 0.78, 1.04], "r²SCAN+rVV10": [0.17, 0.43, 0.69], "optB88-vdW": [0.47, 0.74, 1.0]}, "log10_rate_constant_per_s": {"rev-vdW-DF2": [9.5, 10.8, 11.7], "r²SCAN+rVV10": [5.8, 7.7, 9.1], "optB88-vdW": [9.1, 10.4, 11.4], "range": [3.7, 3.1, 2.6]}, "unbound_at_this_structure_or_too_weakly_bound_for_a_rate_in": ["RPBE"]}, "in_rev-vdW-DF2": {"bonded": "O to 2 Rh; C to 1 Rh", "bonds_to_the_slab_Å": {"O1–Rh(s)": [2.1, 2.2], "C2–Rh(s)": [2.07]}, "own_bonds_Å": {"O1–C2": 1.35, "C2–F3": 1.37, "C2–F4": 1.43}, "bader_charge_e": -0.73, "bader_charges_e": {"O1": -0.99, "C2": 1.47, "F3": -0.62, "F4": -0.6}, "work_function_eV": {"clean": 5.37, "with_it": 5.71}, "d_band_centre_of_the_bonded_atoms_when_clean_eV": -1.69, "largest_move_of_a_slab_atom_Å": 0.12, "wavenumbers_cm-1": "73 125 159 196 214 337 489 529 696 784 936 1010", "poses_and_their_eV_above_it_on_the_structures_mesh": [["O to 2 Rh; C to 1 Rh", 0.0], ["O to 1 Rh; C to 1 Rh", 0.11]], "structure_Å": "O1 0.00 0.00 1.61; C2 1.28 -0.39 1.80; F3 1.35 -1.31 2.81; F4 2.02 0.72 2.32; Rh(s) -0.52 -1.29 0.04; Rh(s) -0.47 1.49 0.07; Rh(s) 2.18 -1.17 0.10"}, "doubts": ["Some of these results are doubtful; see the notes after them."], "notes_on_the_results": {"doubts": ["In DFT 1 of its 3 starts didn't stay whole, and the lowest of those became CFO* + F*, so this minimum may be a high and short-lived one, whose energy is no guide to how strongly the face binds it."]}, "run_times": ["a search for a fragment's poses with the learned potential PET-MAD (84 atoms): 500 s on 16 vCPUs (AMD EPYC).", "relaxations with a learned potential, and not DFT (84 atoms): 17 s on one shared H100.", "rev-vdW-DF2 relaxation of a slab, 4 runs (80 to 84 atoms): 67 to 387 s each on 16 vCPUs (Intel Xeon).", "rev-vdW-DF2 single point on a slab, with a search for lower electronic states, 3 runs (80 to 84 atoms): 26 to 531 s each on 16 vCPUs (AMD EPYC).", "r²SCAN+rVV10 single point on a slab, with a search for lower electronic states, 2 runs (80 to 84 atoms): 241 to 309 s each on 16 vCPUs (AMD EPYC, Intel Xeon).", "optB88-vdW single point on a slab, with a search for lower electronic states, 2 runs (80 to 84 atoms): 76 to 98 s each on 16 vCPUs (AMD EPYC, Intel Xeon).", "RPBE single point on a slab, with a search for lower electronic states, 2 runs (80 to 84 atoms): 41 to 90 s each on 16 vCPUs (Intel Xeon).", "rev-vdW-DF2 force constants of an adsorbate by finite differences in the DFT code (84 atoms): 440 s on 16 vCPUs (Intel Xeon)."]}